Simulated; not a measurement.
{"formula": "V3CoNi2", "space_group": "P4/mmm", "property": "electric field gradients and quadrupole couplings", "method": {"name": "r²SCAN", "program": "our DFT code", "known_error": "In our tests on 74 crystals, none a known magnet or with a U, 83 quadrupole couplings lay typically 10% from the measured ones, but small ones can be far off, and in four salts with nearly degenerate d orbitals Fe's Mössbauer splittings were mostly 1.6 to 3 times too large."}, "notes": ["The gradients are for atoms at rest. Vzz is the tensor's principal value of largest size. A coupling is the size of eQVzz/h, for the isotope's tabulated quadrupole moment Q (Stone, IAEA, INDC(NDS)-0833, 2021). A site's number counts its element's sites in the structure's order.", "The gradient at Ni is less sure than the known error says. In our repeats of gradients over 0.3 × 10²¹ V/m² that passed our other checks, our DFT code's and VASP's sizes differed by over a quarter at 17 of 48 sites of Ni and 12 of 44 of Ir, against 4% of all others.", "The gradients are those of the magnetic state, whose order, uneven filling of the orbitals or slight distortion can give a site a gradient or an asymmetry that the structure's symmetry forbids. Where it makes a site's atoms differ, the largest is given. An NQR line leaves out the hyperfine field of that order, which would split it.", "The remaining notes are on the crystal's structure and ground state.", "r²SCAN puts the magnetic metals Cr, Fe and Co too low in energy beside many of their compounds, so one that has been made can seem unstable, most of all where that element is among its competing phases.", "r²SCAN can give a metal moments that are too large, or that the real one lacks, and can choose the wrong order."], "caution": "Some of these results are doubtful; see the notes after them.", "values": {"sites": {"V1": {"Vzz_1e21_V_per_m2": 1.5, "asymmetry": 0.0, "Vzz_axis": "along c", "isotope": "51V", "quadrupole_coupling_size_MHz": 1.89, "highest_NQR_line_MHz": 0.404}, "V2": {"Vzz_1e21_V_per_m2": 0.55, "asymmetry": 0.0, "Vzz_axis": "along c", "isotope": "51V", "quadrupole_coupling_size_MHz": 0.686, "highest_NQR_line_MHz": 0.147}, "Co": {"Vzz_1e21_V_per_m2": 0.86, "asymmetry": 0.0, "isotope": "59Co", "quadrupole_coupling_size_MHz": 8.78, "highest_NQR_line_MHz": 1.88}, "Ni": {"Vzz_1e21_V_per_m2": -1.71, "asymmetry": 0.0, "isotope": "61Ni", "quadrupole_coupling_size_MHz": 6.71, "highest_NQR_line_MHz": 3.35}}}, "structure": {"cell": {"a": 2.527, "c": 10.897}, "sites": [["V", "1a", 0, 0, 0], ["V", "2g", 0, 0, 0.3388], ["Co", "1d", 0.5, 0.5, 0.5], ["Ni", "2h", 0.5, 0.5, 0.168]], "relaxed_in": "r²SCAN", "starting_structure": "a calculated one from the Alexandria database"}, "ground_state": {"method": "r²SCAN", "program": "our DFT code", "energy_above_hull_meV_per_atom": 59, "magnetic_order": "antiferromagnetic"}, "notes_on_the_results": {"notes": ["By Löwdin's projections, V1's d orbitals hold 4.03 electrons, and dxy + dx²−y² − (dxz + dyz)/2 − dz² is +0.28, with z along the axis of Vzz; V2's d orbitals hold 4.04 electrons, and dxy + dx²−y² − (dxz + dyz)/2 − dz² is +0.20, with z along the axis of Vzz. These counts move charge from anions to cations, so they compare only between sites with like neighbours, and to about 0.03 electron. A positive imbalance makes Vzz more positive, but uneven p orbitals, which aren't counted, often outweigh it.", "At Co and Ni, a coarser mesh of k-points may change the gradient by up to a quarter, or by 0.04 × 10²¹ V/m² where it is small."]}, "run_times": {"this_property": ["Our DFT code, r²SCAN single point with electric field gradients, 2 runs (12 atoms, spin-polarised): 72 s (675 k-points) and 3.2 min (1,323 k-points) on 16 vCPUs (Intel Xeon).", "Our DFT code, r²SCAN single point (12 atoms, 675 k-points, spin-polarised): 63 s on 16 vCPUs (Intel Xeon).", "Together these used 87 vCPU-minutes."]}}